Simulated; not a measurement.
{"formula": "TaClF8", "space_group": "Pcca", "property": "spin–orbit splittings at the band edges", "method": {"name": "r²SCAN with spin–orbit coupling", "program": "dft", "known_error": "In our tests on 11 semiconductors with no atom heavier than tellurium, r²SCAN's split-off energies were typically 5% under the measured ones (in Carrier and Wei, arXiv:cond-mat/0403409), while its gaps are usually too narrow, and its spin splittings have had only one test against measurement (Sakano et al., arXiv:1205.3005)."}, "notes": ["The bands, and so the gap, were made self-consistent with spin–orbit coupling, with no atom moved.", "The crystal has an inversion, which with time reversal keeps every level twofold, so no band's spins are split.", "Coordinates of k are in the reciprocal axes of the conventional cell.", "The remaining notes are on the crystal's structure and ground state.", "In a crystal of molecules, the gap in r²SCAN+rVV10 was typically 35 to 45% narrower than by G₀W₀ in our tests."], "values": {"r²SCAN_gap_without_the_coupling_eV": 4.01, "r²SCAN_gap_with_the_coupling_eV": 4.01, "valence_top_at": "zone-boundary point k = (0, 0.5, 0)", "conduction_bottom_at": "zone-boundary point k = (0, 0.5, 0)", "valence_spin_splitting_meV": 0, "valence_spin_splitting_coefficient_α_eV_Å": 0, "conduction_spin_splitting_meV": 0, "conduction_spin_splitting_coefficient_α_eV_Å": 0}, "structure": {"cell": {"a": 9.674, "b": 5.757, "c": 10.347}, "sites": [["Ta", "4c", 0, 0.3976, 0.25], ["Cl", "4d", 0.25, 0, 0.0326], ["F", "8f", 0.1016, 0.3718, 0.4051], ["F", "8f", 0.1204, 0.3791, 0.6847], ["F", "8f", 0.116, 0.144, 0.1804], ["F", "8f", 0.1475, 0.1118, 0.9283]], "relaxed_in": "r²SCAN+rVV10", "starting_structure": "a measured one from the Crystallography Open Database"}, "ground_state": {"method": "r²SCAN+rVV10", "program": "dft", "energy_above_hull_meV_per_atom": 0, "magnetic_order": "none"}, "notes_on_the_results": {"notes": ["Without the coupling, neither edge is a threefold level that lies clear of the other bands, so no split-off energy is given.", "The remaining notes are on the crystal's structure and ground state.", "Its volume ends 7% smaller than in the measured structure from which it began. The calculation leaves out thermal and zero-point expansion."]}, "run_times": {"this_property": ["r²SCAN single point (40 atoms, 16 k-points): 23 s on 4 vCPUs (Intel Xeon).", "r²SCAN single point (40 atoms, 72 k-points): 15 s on 16 vCPUs (Intel Xeon).", "r²SCAN single point with band energies, 2 runs (40 atoms, 16 k-points): 16 s (bands at 13 k-points) and 31 s (bands at 54 k-points) on 16 vCPUs (Intel Xeon).", "r²SCAN+SOC single point with band energies (40 atoms, 16 k-points, with a search for the band edges over many further k-points): 74 s on 16 vCPUs (Intel Xeon).", "Together these used 38 vCPU-minutes."]}}